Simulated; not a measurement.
{"formula": "Cs2Rb3Br5", "space_group": "C2/m", "property": "refractive index and optical absorption", "method": {"name": "r²SCAN+rVV10 by independent particles, moved to HSE06's gap, without excitons, local fields, phonons or spin–orbit coupling", "program": "dft", "known_error": "In our tests on 54 crystals with direct gaps over 1.2 eV, it missed the refractive index measured below the gap by 3% on average, while Abbe numbers were about a quarter too high, and absorption near the edge was often only half the measured."}, "notes": ["The onsets rest on HSE06's gap, which is too narrow in such halides, and leave out excitons, which lower a real edge and so take back part of that error. In our tests on five, that gap lay from 1.5 eV under the measured edge of absorption to 0.3 above it.", "The remaining notes are on the crystal's structure and ground state.", "The gap of a halide in r²SCAN+rVV10 is typically 25 to 35% too narrow, by our tests."], "caution": "Some of these results are doubtful; see the notes after them.", "structure": {"cell": {"a": 17.857, "b": 4.737, "c": 12.73, "beta": 126.7}, "sites": [["Cs", "4i", 0.17, 0, 0.7689], ["Rb", "2a", 0, 0, 0], ["Rb", "4i", 0.3864, 0, 0.6265], ["Br", "2d", 0, 0.5, 0.5], ["Br", "4i", 0.2076, 0, 0.3034], ["Br", "4i", 0.4027, 0, 0.0834]], "relaxed_in": "r²SCAN+rVV10", "starting_structure": "a calculated one from the Alexandria database"}, "values": {"refractive_index_at_long_wavelengths": 1.61, "electronic_permittivity": 2.58, "refractive_index_at_589_nm": 1.63, "birefringence_at_long_wavelengths": 0.01, "birefringence_at_589_nm": 0.01, "abbe_number": 37, "onset_of_direct_absorption_at_1_per_μm_eV": 5.3, "onset_above_band_gap_eV": 0.11, "onset_of_direct_absorption_at_10_per_μm_eV": 6.06, "direct_absorption_at_589_nm_per_μm": 0, "efficiency_of_an_ideal_solar_cell_0.5_μm_thick_by_direct_absorption_percent": 0.0}, "ground_state": {"method": "r²SCAN+rVV10", "program": "dft", "energy_above_hull_meV_per_atom": 54, "magnetic_order": "none"}, "notes_on_the_results": {"notes": ["Every transition is moved up by 0.70 eV, which makes the least direct gap 5.20 eV, as in HSE06. That is also its band gap.", "The transition across r²SCAN+rVV10's least direct gap, at Γ, is allowed: its Kane energy 2|p|²/m is 1.30 eV, as a mean over polarisations. Another strong transition lies only 0.14 eV higher, and isn't counted.", "Some polarisation reaches 1 per μm at 5.22 eV, and at 5.37 eV all of them do, a spread of 0.15 eV. The first polarisation lies at 56° from c and the last at 23° from a, 86° apart.", "Up to 12 eV, the mean ε₂, smoothed by 0.1 eV, has peaks of 3.2 at 8.1 eV and 3.2 at 9.9 eV.", "Spin–orbit coupling, which is left out, narrows the least direct gap by 0.13 eV, and may move the onsets by as much."]}, "run_times": {"this_property": ["HSE06 single point with band energies (10 atoms, 24 k-points, bands at 3 k-points): 15 s on 16 vCPUs (Intel Xeon).", "r²SCAN+rVV10 single point with independent-particle optics (10 atoms, 40 k-points, 20-point k-mesh for the optics, 112 bands, k·p interpolation between the k-points): 61 s on 4 vCPUs (Intel Xeon).", "r²SCAN+rVV10 single point with independent-particle optics (10 atoms, 40 k-points, 1 k-point for the optics, 33 empty bands): 35 s on 4 vCPUs (Intel Xeon).", "Together these used 10 vCPU-minutes."]}}